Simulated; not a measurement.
{"formula": "Pd4GeAs", "space_group": "Pnma", "property": "electric field gradients and quadrupole couplings", "method": {"name": "r²SCAN", "program": "dft", "known_error": "In our tests on 74 crystals, 83 quadrupole couplings of various elements lay typically 10% from the measured ones, and within 25% four times in five, though small ones can be far off."}, "notes": ["The gradients are for atoms at rest. Vzz is the tensor's principal value of largest size. A coupling is the size of eQVzz/h, for the isotope's tabulated quadrupole moment Q (Stone, IAEA, INDC(NDS)-0833, 2021). A site's number counts its element's sites in the structure's order."], "caution": "Some of these results are doubtful; see the notes after them.", "structure": {"cell": {"a": 6.619, "b": 3.554, "c": 15.66}, "sites": [["Pd", "4c", 0.0133, 0.25, 0.0708], ["Pd", "4c", 0.0698, 0.25, 0.788], ["Pd", "4c", 0.1037, 0.25, 0.3415], ["Pd", "4c", 0.1371, 0.25, 0.5495], ["Ge", "4c", 0.2552, 0.25, 0.9409], ["As", "4c", 0.2415, 0.25, 0.1924]], "relaxed_in": "r²SCAN", "starting_structure": "a guess, made by putting other elements into another crystal's structure, and relaxing or resizing it with learned potentials"}, "values": {"sites": {"Pd1": {"Vzz_1e21_V_per_m2": null}, "Pd2": {"Vzz_1e21_V_per_m2": null}, "Pd3": {"Vzz_1e21_V_per_m2": null}, "Pd4": {"Vzz_1e21_V_per_m2": null}, "Ge": {"Vzz_1e21_V_per_m2": 1.75, "asymmetry": 0.73, "isotope": "73Ge", "quadrupole_coupling_size_MHz": 8.31, "highest_NQR_line_MHz": 1.32}, "As": {"Vzz_1e21_V_per_m2": -6.21, "asymmetry": 0.89, "Vzz_axis": "at 18° to its shortest bond (to Pd)", "isotope": "75As", "quadrupole_coupling_size_MHz": 46.7, "highest_NQR_line_MHz": 26.2}}}, "ground_state": {"method": "r²SCAN", "program": "dft", "energy_above_hull_meV_per_atom": 0, "magnetic_order": "none"}, "notes_on_the_results": {"notes": ["In 10²¹ V/m², Vzz comes out as −2.66 (asymmetry 0.44) at Pd1, +1.98 (asymmetry 0.07) at Pd2, −1.57 (asymmetry 0.99) at Pd3 and −2.8 (asymmetry 0.71) at Pd4. That isn't given as a value, since it's what is left of large parts that cancel, on which our codes have disagreed.", "By Löwdin's projections, As's p orbital along the axis of Vzz holds 1.21 electrons, and the two across it 1.15 each on average. These counts move charge from anions to cations, so they compare only between sites with like neighbours, and to about 0.03 electron. In our tests an imbalance of under 0.2 electron followed the gradient poorly.", "At Ge, a coarser mesh of k-points may change the gradient by up to a quarter, or by 0.04 × 10²¹ V/m² where it is small.", "Where the asymmetry is near 1, Vzz's sign and axis say little.", "The remaining notes are on the crystal's structure and ground state.", "Learned potentials relaxed some other structures of this formula and put them higher, and DFT didn't calculate them, so one may still be lower."]}, "run_times": {"this_property": ["r²SCAN single point with electric field gradients, 2 runs (24 atoms): 34 s (504 k-points) and 56 s (288 k-points) on 16 vCPUs.", "r²SCAN single point (24 atoms, 288 k-points): 33 s on 16 vCPUs (AMD EPYC).", "Together these used 33 vCPU-minutes."]}}